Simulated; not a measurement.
{"title": "Electromigration barriers: the Si vacancy on NbSi2(10-10)", "crystal": {"formula": "NbSi2", "structure": "C40", "space group": "P6_222 (180)", "r²SCAN conventional cell's edges in Å, and its angles": [4.794, 4.794, 6.582, 90.0, 90.0, 120.0]}, "face": "A bare cut whose top atoms have shifted to the lowest form that was found within its own cell, 0.12 J/m² under the relaxed ideal cut in r²SCAN. The learned potentials PET-MAD and PET-OMat proposed such forms, and DFT relaxed their lowest few. Such a form can have a whole layer shifted, or two atoms exchanged. There was no search for a wider reconstruction or for segregation. It has Si outermost. The face was chosen before that search, among relaxed ideal cuts. Of this plane's 6 cuts this was the lowest in r²SCAN, at the exact composition. Those cuts are all between whole layers. A face with only part of its top layer wasn't among them, and can be lower.", "method": "Plane-wave PAW DFT, in a periodic slab of 84 atoms, 9.1 Å thick, with its lowest layers held, about 15 Å of vacuum and a dipole correction, at the perfect crystal's lattice at 0 K, with no spin–orbit coupling or zero-point energy. The learned potential PET-MAD proposed the starting structures, and gives none of the values. Structures and vibrations are r²SCAN's, without spin, with 0.25 eV of Gaussian smearing and k-points about 0.24 Å⁻¹ apart. Energies are single points on an interpolated mesh that is twice as fine, extrapolated from 0.15 eV of smearing to none, each with a search for lower electronic and magnetic states at 0.27 Å⁻¹. PBEsol and RPBE take those structures, scaled to their own volumes of the crystal. The smooth cutoff's middle is 360 eV in r²SCAN and 360 eV in the others. The vibrations of form 2 and the saddle of hop 2 were run separately, in 9 minutes on an H100, and aren't among its listed runs.", "lab_check": "This method missed its lab check. The main method differed from 11 measured barriers of a metal's own adatom, on faces of Al, Cu, Ir, Rh and W, by 22% on average (9 too high), and gave no value for 1 more. Our limit for passing is 20%. Vacancies, formation energies and compounds' faces are unchecked.", "our_tests": "In r²SCAN, on pure metals, larger slabs moved 47 defects' easiest barriers on average by 5% of their mean size (0.29 eV at most, and 8 by over 10%), their formation energies by 10% (0.22 eV, and 22), and 39 activation energies by 4% (0.28 eV, and 7). Denser k-points moved barriers and activation energies by under 1% on average, and δD's prefactor by up to twofold. Compounds' faces weren't tested so. A search can miss a lower form or route. ", "about": "As this defect travels it carries 1 Si atom the other way. A migration barrier is the highest saddle of the lowest route found on which the defect advances without end, over the lowest form that has the same atoms, which needn't lie on that route. How much it carries depends on its number too, so the activation energy adds its formation energy, with atoms taken from or given to the bulk. That is an effective energy at 300 °C, with the chemical potentials that the bulk's single defects set at the exact composition. δD is its number per area in equilibrium, with its vibrations' entropy, times its diffusion coefficient and an atom's volume, on a terrace with no steps or thermal expansion. Neither δD nor the activation energy is given where it forms for under 0.15 eV in this slab, since a face with so cheap a defect wouldn't stay in this form. Rates are from classical harmonic transition-state theory, with the forms in equilibrium with each other, and are poor for barriers under about 0.15 eV. All methods use r²SCAN's vibrations of all the free atoms, in which any mode under 1.0 THz counts as that, but for a saddle's unstable one. Diffusion is that of a walk on the listed hops. A hop with no prefactor of its own takes that of r²SCAN's limiting one, and a form with no vibrations of its own takes the entropy of r²SCAN's lowest. The walk's count of parallel paths can be threefold off. The temperatures stand for a working chip, an accelerated test and the hottest step in making its wiring, at zero pressure. The current's force isn't calculated here. Lengths are in Å, volumes in Å³, charges in e and moments in μB. Directions have three indices. Bader charges are rough, and are left out where the program found their basins unstable.", "search": {"about": "The potential tried hops of near atoms of either element into an empty site, and of two in a chain where one alone fell back. The defect had to stay within about 5 Å across, with at most three further misplaced atoms or empty sites, and no deeper than 1.6 Å. It sought no saddle over 7 eV. r²SCAN screened the likely hops by single points, and refined the lowest routes by climbing-image elastic bands.", "on the potential": {"forms": 54, "elastic bands": 236}, "in r²SCAN": {"single points": 25, "relaxations": 7, "elastic bands": 11}}, "supercell": [[9.5885, -6.5818, 0.0], [9.5885, 6.5819, 0.0], [0.0, 0.0, 24.0]], "top layers of the clean face, in r²SCAN": {"Si": {"mean Bader charge": -0.33}, "Nb": {"mean Bader charge": 0.95}}, "forms, with energies over each method's lowest": [{"form": 1, "energy, eV": {"r²SCAN": 0.0, "PBEsol": 0.08, "RPBE": 0.0}, "in r²SCAN": {"parts": [{"part": "Si vacancy", "site's depth under the top": 0.0, "neighbours": {"Si": "1 at 2.33, 1 at 2.40, 1 at 2.45, 1 at 2.47", "Nb": "1 at 2.94, 1 at 3.01"}, "neighbours in the perfect cell": {"Si": "1 at 2.45, 1 at 2.47, 1 at 2.52, 1 at 2.59", "Nb": "2 at 2.92"}, "neighbours' mean Bader charges": {"Si": -0.4, "Nb": 0.93}}], "structure": {"elements, in order": "Si24Nb12Si35Nb12", "positions": [[2.3971, 1.097, 6.5], [10.8458, -3.291, 7.1581], [13.1254, -1.0969, 7.1581], [10.8458, -1.097, 8.4742], [13.1254, -3.2909, 8.4742], [2.3971, 1.097, 9.1323], [7.1913, 1.097, 6.5], [6.0515, 3.2909, 7.1581], [8.3311, 5.4849, 7.1581], [15.64, -1.097, 8.4742], [8.3311, 3.2909, 8.4742], [7.1913, 1.097, 9.1323], [11.9856, 1.097, 6.5], [10.8458, 3.2909, 7.1581], [3.5369, -1.097, 7.1581], [10.8458, 5.4849, 8.4742], [13.1254, 3.2909, 8.4742], [11.9856, 1.097, 9.1323], [16.7798, 1.097, 6.5], [6.0515, -3.291, 7.1581], [8.3311, -1.0969, 7.1581], [6.0515, -1.097, 8.4742], [8.3311, -3.2909, 8.4742], [16.7798, 1.097, 9.1323], [9.5885, -5.4848, 7.8162], [13.1842, -1.0969, 9.8921], [10.7871, -3.291, 9.8921], [4.7942, 1.097, 7.8162], [8.3899, 5.4849, 9.8921], [5.9928, 3.2909, 9.8921], [9.5885, 1.097, 7.8162], [3.5957, -1.097, 9.8921], [10.7871, 3.2909, 9.8921], [14.3827, 1.097, 7.8162], [8.3899, -1.0969, 9.8921], [5.9928, -3.291, 9.8921], [9.5885, -5.4828, 10.55], [13.2432, -3.2827, 11.3345], [10.7372, -1.1145, 11.3345], [13.2686, -1.0829, 12.6268], [10.7379, -3.2878, 12.7618], [9.5567, -5.4732, 13.1228], [2.2974, 1.1486, 14.7213], [8.4274, -1.0186, 15.2864], [4.7969, 1.0983, 10.5508], [8.4529, 3.2978, 11.3354], [15.5326, -1.113, 11.3437], [8.4388, 5.4922, 12.6185], [5.948, 3.2772, 12.7639], [4.7768, 1.0999, 13.1149], [7.1509, 1.1295, 14.7249], [13.2456, -1.0513, 15.1874], [9.5452, -5.4575, 15.5863], [9.5991, 1.0955, 10.552], [13.2395, 3.2974, 11.3337], [10.7217, 5.4668, 11.3231], [3.6521, -1.0753, 12.5868], [10.7415, 3.2803, 12.7457], [9.5782, 1.1068, 13.1117], [12.1154, 1.1087, 14.7912], [8.4304, 5.5698, 15.2768], [4.7769, 1.1455, 15.5796], [14.3799, 1.0969, 10.6132], [8.4499, -3.2813, 11.3386], [5.9462, -1.1175, 11.3299], [8.4471, -1.0941, 12.6205], [5.9381, -3.3204, 12.773], [14.3671, 1.1077, 13.2713], [16.6434, 1.156, 14.6703], [3.6274, -0.9779, 15.307], [9.6329, 1.1058, 15.5449], [2.379, 1.101, 11.9488], [10.8015, -1.0076, 14.0246], [13.1532, -3.337, 14.0203], [7.1795, 1.0993, 11.9542], [15.6234, -1.0535, 14.0384], [8.3949, 3.2604, 14.0407], [11.9785, 1.0916, 11.9716], [10.8185, 5.5447, 13.9982], [13.1481, 3.3573, 14.0203], [16.7743, 1.102, 11.923], [5.9964, -1.0441, 14.0142], [8.3491, -3.3161, 14.0425]]}}}, {"form": 2, "energy, eV": {"r²SCAN": 0.05, "PBEsol": 0.0, "RPBE": 0.04}, "in r²SCAN": {"parts": [{"part": "Si vacancy", "site's depth under the top": 0.0}, {"part": "Si vacancy", "site's depth under the top": 0.0}, {"part": "Si adatom", "height over the top": -0.55, "straight beneath": "Si, 2.5 down", "neighbours": {"Si": "1 at 2.45, 1 at 2.50, 1 at 2.79", "Nb": "1 at 2.51, 1 at 2.64, 1 at 2.70"}}], "the parts' distances from each other": [4.79, 2.26, 4.19], "its vibrations' entropy over form 1's, in k": 0.0, "its share of these defects at 300 °C": 0.28}}, {"form": 3, "energy, eV": {"r²SCAN": 0.71, "PBEsol": 0.89, "RPBE": 0.72}, "in r²SCAN": {"parts": [{"part": "Si vacancy", "site's depth under the top": 0.0}], "other atoms far off any site, with that distance": [["Si", 1.98]]}}, {"form": 4, "energy, eV": {"r²SCAN": 1.05, "PBEsol": 1.0, "RPBE": 0.98}, "in r²SCAN": {"parts": [{"part": "Si vacancy", "site's depth under the top": 0.3}, {"part": "Si vacancy", "site's depth under the top": 0.0}, {"part": "Si adatom", "height over the top": -0.23, "straight beneath": "Si, 2.7 down", "neighbours": {"Si": "1 at 2.44, 1 at 2.61, 1 at 2.75", "Nb": "2 at 2.63, 1 at 2.73"}}], "the parts' distances from each other": [4.6, 3.32, 4.11]}}, {"form": 5, "energy, eV": {"r²SCAN": 1.07, "PBEsol": 1.06, "RPBE": 0.98}, "in r²SCAN": {"parts": [{"part": "Si vacancy", "site's depth under the top": 0.0}, {"part": "Si vacancy", "site's depth under the top": 0.3}, {"part": "Si adatom", "height over the top": -0.44, "straight beneath": "Si, 2.5 down", "neighbours": {"Si": "1 at 2.46, 1 at 2.54, 1 at 2.93", "Nb": "1 at 2.54, 1 at 2.62, 1 at 2.74"}}], "the parts' distances from each other": [4.6, 2.32, 3.26]}}, {"form": 6, "energy, eV": {"r²SCAN": 1.35, "PBEsol": 1.4, "RPBE": 1.23}, "in r²SCAN": {"parts": [{"part": "Si vacancy", "site's depth under the top": 0.3}]}}, {"form": 7, "energy, eV": {"r²SCAN": 1.77, "PBEsol": 1.91, "RPBE": 1.7}, "in r²SCAN": {"parts": [{"part": "Si vacancy", "site's depth under the top": 0.9}, {"part": "Si vacancy", "site's depth under the top": 0.3}, {"part": "Si adatom", "height over the top": -0.39, "straight beneath": "Si, 2.5 down", "neighbours": {"Si": "1 at 2.45, 1 at 2.54", "Nb": "1 at 2.54, 1 at 2.61, 1 at 2.70"}}], "the parts' distances from each other": [4.64, 2.37, 3.29]}}], "hops, with energies likewise": [{"hop": 1, "from form": 1, "to form": 2, "moves": ["Si goes 2.22 Å, from Si's site to off the sites"], "saddle, eV": {"r²SCAN": 0.63, "PBEsol": 0.64, "RPBE": 0.57}}, {"hop": 2, "from form": 1, "to form": 3, "moves": ["Si goes 1.91 Å, from Si's site to off the sites"], "saddle, eV": {"r²SCAN": 0.78, "PBEsol": 0.93, "RPBE": 0.79}, "r²SCAN Vineyard prefactor from form 1, THz": 11.0}, {"hop": 3, "from form": 2, "to form": 3, "moves": ["Si goes 2.24 Å, from Si's site to Si's site"], "saddle, eV": {"r²SCAN": 0.96, "PBEsol": 1.04, "RPBE": 0.92}, "r²SCAN Vineyard prefactor from form 1, THz": 16.0}, {"hop": 4, "from form": 6, "to form": 1, "moves": ["Si goes 2.42 Å, from Si's site to Si's site"], "saddle, eV": {"r²SCAN": 1.5, "PBEsol": 1.53, "RPBE": 1.34}}, {"hop": 5, "from form": 5, "to form": 6, "moves": ["Si goes 2.31 Å, from off the sites to Si's site"], "saddle, eV": {"r²SCAN": 1.9, "PBEsol": 1.9, "RPBE": 1.71}}, {"hop": 6, "from form": 7, "to form": 4, "moves": ["Si goes 2.2 Å, from Si's site to Si's site"], "saddle, eV": {"r²SCAN": 2.08, "PBEsol": 2.14, "RPBE": 1.97}}, {"hop": 7, "from form": 6, "to form": 7, "moves": ["Si goes 2.36 Å, from Si's site to off the sites"], "saddle, eV": {"r²SCAN": 2.28, "PBEsol": 2.42, "RPBE": 2.18}, "r²SCAN Vineyard prefactor from form 1, THz": 110.0}, {"hop": 8, "from form": 4, "to form": 1, "moves": ["Si goes 3.36 Å, from off the sites to Si's site"], "saddle, eV": {"r²SCAN": 2.27, "PBEsol": 2.29, "RPBE": 2.09}, "r²SCAN Vineyard prefactor from form 1, THz": 49.0}, {"hop": 9, "from form": 1, "to form": 5, "moves": ["Si goes 3.3 Å, from Si's site to off the sites"], "saddle, eV": {"r²SCAN": 2.4, "PBEsol": 2.42, "RPBE": 2.19}, "r²SCAN Vineyard prefactor from form 1, THz": 100.0}], "directions": {"along [010]": {"the hops in one period of r²SCAN's route, each in some orientation and sense": [3, 2, 1], "limiting hop": {"r²SCAN": 3, "PBEsol": 3, "RPBE": 3}, "migration barrier, eV": {"r²SCAN": 0.96, "PBEsol": 1.04, "RPBE": 0.92, "spread": "0.12 eV, or 13% of their mean size"}, "activation energy, with its formation, eV": {"r²SCAN": 1.32, "PBEsol": 1.24, "RPBE": 1.23, "spread": "0.09 eV, or 7% of their mean size"}, "rates": {"r²SCAN unstable mode, i THz": 3.6, "r²SCAN Vineyard prefactor from form 1, in the fixed cell, THz": 16.0, "prefactor in a method with another limiting hop or lowest form, from r²SCAN's vibrations of those, as used, THz": {"PBEsol": 15.0}, "log10 of the passages over one such saddle each way, per second, over the number of defects in the lowest form": {"100 °C": {"r²SCAN": 0.2, "PBEsol": -0.9, "RPBE": 0.8, "spread": 1.7}, "300 °C": {"r²SCAN": 4.7, "PBEsol": 4.0, "RPBE": 5.1, "spread": 1.1}, "400 °C": {"r²SCAN": 6.0, "PBEsol": 5.4, "RPBE": 6.3, "spread": 0.9}}}, "log10 of the defect's own diffusion coefficient at 300 °C, in cm²/s": {"r²SCAN": -10.1, "PBEsol": -10.8, "RPBE": -9.8}, "log10 of δD, in cm³/s": {"100 °C": {"r²SCAN": -27.7, "PBEsol": -26.5, "RPBE": -26.4, "spread": 1.3}, "300 °C": {"r²SCAN": -21.5, "PBEsol": -20.8, "RPBE": -20.7, "spread": 0.8}, "400 °C": {"r²SCAN": -19.7, "PBEsol": -19.2, "RPBE": -19.1, "spread": 0.6}}, "limiting saddle, in r²SCAN": {"moving atoms": [{"element": "Si", "off the straight line": 0.07, "neighbours": {"Si": "1 at 2.28, 1 at 2.40", "Nb": "1 at 2.62"}, "Bader charge": -0.27}], "structure": {"elements, in order": "Si24Nb12Si35Nb12", "positions": [[2.3971, 1.097, 6.5], [10.8458, -3.291, 7.1581], [13.1254, -1.0969, 7.1581], [10.8458, -1.097, 8.4742], [13.1254, -3.2909, 8.4742], [2.3971, 1.097, 9.1323], [7.1913, 1.097, 6.5], [6.0515, 3.2909, 7.1581], [8.3311, 5.4849, 7.1581], [15.64, -1.0969, 8.4742], [8.3311, 3.2909, 8.4742], [7.1913, 1.097, 9.1323], [11.9856, 1.097, 6.5], [10.8458, 3.2909, 7.1581], [3.5369, -1.097, 7.1581], [10.8458, 5.4849, 8.4742], [13.1254, 3.2909, 8.4742], [11.9856, 1.097, 9.1323], [16.7798, 1.097, 6.5], [6.0515, -3.291, 7.1581], [8.3311, -1.0969, 7.1581], [6.0515, -1.097, 8.4742], [8.3311, -3.291, 8.4742], [16.7798, 1.097, 9.1323], [9.5885, -5.4848, 7.8162], [13.1842, -1.0969, 9.8921], [10.7871, -3.291, 9.8921], [4.7942, 1.097, 7.8162], [8.3899, 5.4849, 9.8921], [5.9928, 3.2909, 9.8921], [9.5885, 1.097, 7.8162], [3.5957, -1.097, 9.8921], [10.7871, 3.2909, 9.8921], [14.3827, 1.097, 7.8162], [8.3899, -1.097, 9.8921], [5.9928, -3.291, 9.8921], [9.5747, -5.4875, 10.55], [13.2417, -3.2853, 11.3376], [10.7447, -1.108, 11.3305], [13.2711, -1.1005, 12.6278], [10.7504, -3.2969, 12.7659], [9.5805, -5.4655, 13.0724], [2.2656, 1.1591, 14.6823], [8.4376, -0.9825, 15.2808], [4.7863, 1.1114, 10.5426], [8.4564, 3.2999, 11.3311], [15.5321, -1.1216, 11.3429], [8.4301, 5.4816, 12.663], [5.9404, 3.2795, 12.7605], [4.7607, 1.0869, 13.1128], [7.1032, 1.1072, 14.7277], [13.2808, -1.0206, 15.1652], [8.6037, -5.5689, 15.2594], [9.598, 1.098, 10.552], [13.2226, 3.2917, 11.3269], [10.7206, 5.4637, 11.3496], [3.628, -1.0794, 12.6095], [10.7358, 3.2867, 12.7708], [9.5972, 1.0836, 13.1146], [12.0651, 1.0978, 14.8107], [8.4055, 5.3236, 15.3744], [4.7476, 1.115, 15.5752], [14.3916, 1.0932, 10.6148], [8.4551, -3.2904, 11.3207], [5.9344, -1.0764, 11.2976], [8.4397, -1.0917, 12.6076], [5.9369, -3.2609, 12.5496], [14.4119, 1.0743, 13.29], [15.5373, 2.8272, 14.9097], [3.5736, -0.9764, 15.287], [9.6165, 1.1064, 15.5628], [2.3841, 1.1034, 11.9189], [10.8041, -1.0378, 14.0168], [13.146, -3.3377, 14.0301], [7.1862, 1.1051, 11.9535], [15.6381, -1.0964, 14.0381], [8.3775, 3.1903, 14.0156], [11.9971, 1.0934, 11.9895], [10.7563, 5.573, 14.0598], [13.1998, 3.3257, 14.0487], [16.7672, 1.0778, 11.9762], [5.9914, -1.0826, 14.0056], [8.3115, -3.266, 14.0489]]}}}, "across [010]": {"the hops in one period of r²SCAN's route, each in some orientation and sense": [7, 6, 8, 4], "limiting hop": {"r²SCAN": 7, "PBEsol": 9, "RPBE": 7}, "migration barrier, eV": {"r²SCAN": 2.28, "PBEsol": 2.42, "RPBE": 2.18, "spread": "0.24 eV, or 10% of their mean size"}, "activation energy, with its formation, eV": {"r²SCAN": 2.64, "PBEsol": 2.61, "RPBE": 2.49, "spread": "0.15 eV, or 6% of their mean size"}, "rates": {"r²SCAN unstable mode, i THz": 3.5, "r²SCAN Vineyard prefactor from form 1, in the fixed cell, THz": 110.0, "prefactor in a method with another limiting hop or lowest form, from r²SCAN's vibrations of those, as used, THz": {"PBEsol": 100.0}, "log10 of the passages over one such saddle each way, per second, over the number of defects in the lowest form": {"100 °C": {"r²SCAN": -16.8, "PBEsol": -18.6, "RPBE": -15.4, "spread": 3.2}, "300 °C": {"r²SCAN": -6.1, "PBEsol": -7.3, "RPBE": -5.1, "spread": 2.2}, "400 °C": {"r²SCAN": -3.1, "PBEsol": -4.1, "RPBE": -2.3, "spread": 1.8}}}, "log10 of the defect's own diffusion coefficient at 300 °C, in cm²/s": {"r²SCAN": -20.9, "PBEsol": -21.4, "RPBE": -19.5}, "log10 of δD, in cm³/s": {"100 °C": {"r²SCAN": -44.8, "PBEsol": -43.7, "RPBE": -42.1, "spread": 2.7}, "300 °C": {"r²SCAN": -32.3, "PBEsol": -31.4, "RPBE": -30.4, "spread": 1.9}, "400 °C": {"r²SCAN": -28.8, "PBEsol": -28.0, "RPBE": -27.2, "spread": 1.6}}, "limiting saddle, in r²SCAN": {"moving atoms": [{"element": "Si", "off the straight line": 0.38, "neighbours": {"Si": "1 at 2.31, 1 at 2.47, 1 at 2.54", "Nb": "1 at 2.49, 1 at 2.85"}, "Bader charge": -0.23}], "structure": {"elements, in order": "Si24Nb12Si35Nb12", "positions": [[2.3971, 1.097, 6.5], [10.8458, -3.291, 7.1581], [13.1254, -1.0969, 7.1581], [10.8458, -1.097, 8.4742], [13.1254, -3.2909, 8.4742], [2.3971, 1.097, 9.1323], [7.1913, 1.097, 6.5], [6.0515, 3.2909, 7.1581], [8.3311, 5.4849, 7.1581], [15.64, -1.0969, 8.4742], [8.3311, 3.2909, 8.4742], [7.1913, 1.097, 9.1323], [11.9856, 1.097, 6.5], [10.8458, 3.2909, 7.1581], [3.5369, -1.097, 7.1581], [10.8458, 5.4849, 8.4742], [13.1254, 3.2909, 8.4742], [11.9856, 1.097, 9.1323], [16.7798, 1.097, 6.5], [6.0515, -3.291, 7.1581], [8.3311, -1.0969, 7.1581], [6.0515, -1.097, 8.4742], [8.3311, -3.291, 8.4742], [16.7798, 1.097, 9.1323], [9.5885, -5.4848, 7.8162], [13.1842, -1.0969, 9.8921], [10.7871, -3.291, 9.8921], [4.7942, 1.097, 7.8162], [8.3899, 5.4849, 9.8921], [5.9928, 3.2909, 9.8921], [9.5885, 1.097, 7.8162], [3.5957, -1.097, 9.8921], [10.7871, 3.2909, 9.8921], [14.3827, 1.097, 7.8162], [8.3899, -1.097, 9.8921], [5.9928, -3.291, 9.8921], [9.587, -5.4878, 10.5518], [13.2509, -3.2895, 11.3353], [10.7127, -1.1159, 11.3323], [13.2336, -1.1141, 12.631], [10.7716, -3.2941, 12.7441], [9.5545, -5.4753, 13.1104], [2.299, 1.1361, 14.7416], [14.1837, 0.9789, 15.7387], [4.7885, 1.1075, 10.554], [8.4555, 3.3063, 11.3527], [15.5351, -1.1265, 11.351], [8.4152, 5.5069, 12.6586], [5.9622, 3.3071, 12.7992], [4.791, 1.0993, 13.1221], [7.1985, 1.0326, 14.7132], [13.1398, -1.0918, 15.2768], [9.4776, -5.4986, 15.5036], [9.5867, 1.0952, 10.5559], [13.2232, 3.2927, 11.3231], [10.7261, 5.4607, 11.342], [3.6528, -1.0892, 12.6196], [10.7559, 3.2757, 12.7666], [9.5804, 1.0908, 13.128], [11.9056, 1.1787, 14.7173], [8.4156, 5.5247, 15.2518], [4.7903, 1.0811, 15.5748], [14.3895, 1.0956, 10.5536], [8.4775, -3.2699, 11.3321], [5.9509, -1.0726, 11.299], [8.4213, -1.096, 12.7266], [5.9287, -3.2331, 12.5645], [14.3565, 1.066, 13.0993], [15.8291, 2.284, 14.7731], [3.601, -1.0247, 15.2992], [9.5957, 1.0533, 15.5286], [2.3848, 1.0925, 11.9424], [10.8098, -1.0231, 14.0061], [13.1779, -3.3447, 14.0366], [7.1868, 1.1064, 11.9616], [15.5837, -0.9936, 14.065], [8.4009, 3.2345, 14.0435], [11.9791, 1.0818, 11.9371], [10.8047, 5.5459, 14.0283], [13.2504, 3.2618, 14.0464], [16.7591, 1.1215, 11.9717], [5.9552, -1.1009, 14.0077], [8.4029, -3.3293, 13.9926]]}}}}, "for reference, copper's vacancy on (111), calculated alike": {"migration barrier, eV": {"r²SCAN": 0.74, "PBEsol": 0.75, "RPBE": 0.63}, "activation energy, with its formation, eV": {"r²SCAN": 1.61, "PBEsol": 1.68, "RPBE": 1.35}}, "doubts": ["Some of these results are doubtful; see the notes after them."], "notes_on_the_results": {"doubts": ["In r²SCAN the Si adatom on (10-10) forms for under 0.15 eV, so in equilibrium this face wouldn't stay in this form."]}, "run_times": ["r²SCAN relaxation of the crystal, and its stresses in each functional, in the DFT code (9 atoms): 58 s on 16 vCPUs (AMD EPYC).", "r²SCAN relaxation of the clean face in the DFT code (21 atoms): 22 s on 16 vCPUs (Intel Xeon 6975P-C).", "r²SCAN relaxation, 6 runs (83 to 84 atoms): 38 to 91 s each on 16 vCPUs (AMD EPYC, Intel Xeon, Intel Xeon 6975P-C, Intel Xeon Platinum 8259CL).", "r²SCAN single point, with a search for lower electronic states, in the DFT code, 6 runs (83 to 84 atoms): 17 to 28 s each on one H100.", "PBEsol single point, with a search for lower electronic states, in the DFT code, 12 runs (83 to 84 atoms): 74 to 241 s each on 16 vCPUs (AMD EPYC, AMD EPYC 9755, AMD EPYC 9R45, Intel Xeon, Intel Xeon 6975P-C).", "RPBE single point, with a search for lower electronic states, in the DFT code, 12 runs (83 to 84 atoms): 129 to 246 s each on 16 vCPUs (Intel Xeon, Intel Xeon 6975P-C).", "r²SCAN vibrations in the DFT code (84 atoms): 4,112 s on 16 vCPUs (Intel Xeon).", "search for forms and paths on a learned potential, 3 runs (83 atoms): 555 to 2,094 s each on 16 vCPUs (AMD EPYC).", "r²SCAN single points on proposed structures in the DFT code, 3 runs (83 atoms): 108 to 265 s each on 16 vCPUs (AMD EPYC 9755, Intel Xeon, Intel Xeon Platinum 8488C).", "r²SCAN climbing-image elastic band in the DFT code, 5 runs (83 atoms): 269 to 538 s each on 16 vCPUs (AMD EPYC, AMD EPYC 9755, Intel Xeon 6975P-C).", "r²SCAN climbing-image elastic band in the DFT code, 6 runs (83 atoms): 18 to 37 s each on one H100.", "r²SCAN single point, with a search for lower electronic states, in the DFT code, 11 runs (83 atoms): 164 to 407 s each on 16 vCPUs (AMD EPYC, AMD EPYC 9755, Intel Xeon, Intel Xeon 6975P-C).", "r²SCAN vibrations, for some of the atoms, in the DFT code, 9 runs (83 atoms): 77 to 104 s each on one H100.", "r²SCAN vibrations, for some of the atoms, in the DFT code, 6 runs (83 atoms): 2,940 to 6,041 s each on 16 vCPUs (Intel Xeon, Intel Xeon 6975P-C, Intel Xeon Platinum 8488C).", "r²SCAN single points on proposed structures in the DFT code, 2 runs (83 atoms): 10 to 15 s each on one H100.", "r²SCAN relaxation, 2 runs (83 atoms): 9 to 14 s each on one H100.", "PBEsol single point, with a search for lower electronic states, in the DFT code, 5 runs (83 atoms): 14 to 24 s each on one H100.", "RPBE single point, with a search for lower electronic states, in the DFT code, 5 runs (83 atoms): 14 to 21 s each on one H100."]}